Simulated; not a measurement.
{"formula": "C5H4N2O5Pb", "space_group": "P2_1/c", "property": "spin–orbit splittings at the band edges", "method": {"name": "r²SCAN with spin–orbit coupling", "program": "dft", "known_error": "In our tests on 11 semiconductors with no atom heavier than tellurium, r²SCAN's split-off energies were typically 5% under the measured ones (in Carrier and Wei, arXiv:cond-mat/0403409), while its gaps are usually too narrow, and its spin splittings have had only one test against measurement (Sakano et al., arXiv:1205.3005)."}, "notes": ["The bands, and so the gap, were made self-consistent with spin–orbit coupling, with no atom moved.", "The crystal has an inversion, which with time reversal keeps every level twofold, so no band's spins are split.", "Coordinates of k are in the reciprocal axes of the conventional cell.", "The remaining notes are on the crystal's structure and ground state.", "The gap in r²SCAN+rVV10 is typically 20 to 30% too narrow, by our tests."], "values": {"r²SCAN_gap_without_the_coupling_eV": 3.59, "r²SCAN_gap_with_the_coupling_eV": 3.55, "valence_top_at": "near k = (0, 0.33, 0)", "conduction_bottom_at": "near k = (0.04, 0, −0.08)", "valence_spin_splitting_meV": 0, "valence_spin_splitting_coefficient_α_eV_Å": 0, "conduction_spin_splitting_meV": 0, "conduction_spin_splitting_coefficient_α_eV_Å": 0}, "structure": {"cell": {"a": 6.974, "b": 15.581, "c": 6.724, "beta": 100.23}, "sites": [["Pb", "4e", 0.231, 0.0763, 0.4822], ["C", "4e", 0.2472, 0.2179, 0.1118], ["C", "4e", 0.3291, 0.6158, 0.1889], ["C", "4e", 0.3416, 0.6529, 0.6977], ["C", "4e", 0.3909, 0.7074, 0.2078], ["C", "4e", 0.4383, 0.2503, 0.2135], ["O", "4e", 0.0483, 0.057, 0.7926], ["O", "4e", 0.1316, 0.2278, 0.5138], ["O", "4e", 0.1567, 0.6019, 0.2107], ["O", "4e", 0.2097, 0.1394, 0.1232], ["O", "4e", 0.4466, 0.5588, 0.1512], ["N", "4e", 0.2545, 0.7294, 0.6557], ["N", "4e", 0.473, 0.163, 0.7205], ["H", "4e", 0.1028, 0.0885, 0.9178], ["H", "4e", 0.0998, -0.0016, 0.8082], ["H", "4e", 0.1094, 0.7405, 0.5934], ["H", "4e", 0.265, 0.5928, 0.6692]], "relaxed_in": "r²SCAN+rVV10", "starting_structure": "a measured one from the Crystallography Open Database"}, "ground_state": {"method": "r²SCAN+rVV10", "program": "dft", "energy_above_hull_meV_per_atom": 121, "magnetic_order": "none"}, "notes_on_the_results": {"notes": ["Without the coupling, neither edge is a threefold level that lies clear of the other bands, so no split-off energy is given."]}, "run_times": {"this_property": ["r²SCAN single point, 2 runs (68 atoms): 9 s (16 k-points) and 22 s (60 k-points) on 16 vCPUs.", "r²SCAN single point with band energies, 2 runs (68 atoms, 16 k-points): 35 s (bands at 46 k-points) and 41 s (bands at 5 k-points) on 16 vCPUs.", "r²SCAN+SOC single point with band energies (68 atoms, 16 k-points, with a search for the band edges over many further k-points): 38 s on 16 vCPUs (AMD EPYC).", "Together these used 39 vCPU-minutes."]}}